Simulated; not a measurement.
{"material": "Pd₂Sn with Pt on 8 of 16 Pd sites and Zn on 3 of 8 Sn sites", "family": "alloyed compounds of solder joints and wire bonds", "design": {"compound": "Pd2Sn", "pad_additive": "Pt", "pad_percent": 50, "solder_additive": "Zn", "solder_percent": 40}, "formula": "Pd8Pt8Sn5Zn3", "started_from": "a structure of the plain compound from a list of calculated crystals, which a learned potential may have relaxed", "space_group_of_that_start": "Pnma", "method": "r²SCAN, at 0 K, with the cell and atoms relaxed and without spin–orbit coupling", "check_against_measurements": {"summary": "For plain compounds the change of volume passed its check against diffraction, where differences between two missed by 1.6 percentage points (root mean square, 106 crystals), or 2.1 for those of Fe and Co (19). So did an additive's effect on it in alloys without Fe or Co, missing by 0.8 in 10 series. The heat was compared with calorimetry on 52 crystals, and on 11 additions, whose effects it missed by 3.7 kJ for each mole of atoms, against a bar of 2.5, and the energy above rivals is unchecked.", "properties": {"change of volume": {"bar": "missed, with an error in an additive's effect of 1.01 percentage points in alloys with Fe or Co, the only ones that missed, against a bar of 1 and 1.7 for predicting no change", "least_change_taken_as_resolved": "2.2 percentage points"}, "heat of reaction": {"bar": "missed, with an error in a change of 11 kJ for each mole of atoms, against a bar of 8 and 27 for predicting no change", "least_change_taken_as_resolved": "11.1 kJ/mol of atoms"}}}, "warnings": "The compound is in the lowest of the ordered structures that were tried, which isn't always the one that is known, and it may form only when hot or under pressure. Most measured compounds of Cu, Ni, Fe and Co give out more heat than is calculated, so a positive heat needn't mean that one doesn't form. The rivals are the elements and a list of binary compounds, calculated in the same way, with no solid solutions or ternary compounds. Phonons aren't tested.", "volume_change_on_forming_from_the_solid_elements_percent": -9.39, "heat_of_formation_kJ_per_mole_of_atoms": -49.95, "energy_above_its_rivals_kJ_per_mole_of_atoms": 3.01, "rivals_lowest_mixture_by_shares_of_the_atoms": {"Pd3Sn": 0.444, "Pt3Sn": 0.222, "PtSn": 0.083, "PtZn": 0.25}, "largest_move_of_an_atom_on_relaxing_angstrom": 0.24, "largest_strain_of_the_cells_shape_percent": 1.8, "passes_the_test_of_stability": true, "test_of_stability": "On relaxing, no atom moves by over 0.6 Å and the cell's shape strains by at most 12%. The crystal also lies at most 5 kJ for each mole of atoms above its rivals, or, if the compound without additives already lies above its own rivals, at most 5 kJ more than that.", "volume_cubic_angstrom_per_atom": 15.963, "density_g_per_cm3": 13.877, "structure_before_relaxing": {"cell_angstrom": [[7.019, 0.0, 0.0], [-1.8301, 6.7762, 0.0], [-2.5944, -3.3881, 8.0558]], "symbols": ["Sn", "Sn", "Sn", "Zn", "Pd", "Pd", "Pd", "Pd", "Pt", "Pt", "Pt", "Pt", "Sn", "Zn", "Sn", "Zn", "Pt", "Pd", "Pd", "Pd", "Pt", "Pd", "Pt", "Pt"], "fractional_positions": [[0.16781, 0.46571, 0.38352], [0.33219, 0.03429, 0.61648], [0.78429, 0.58219, 0.11648], [0.71571, 0.91781, 0.88352], [0.04908, 0.99501, 0.79409], [0.45092, 0.50499, 0.20591], [0.25499, 0.70092, 0.70591], [0.24501, 0.79908, 0.29409], [0.9322, 0.76244, 0.44464], [0.5678, 0.73756, 0.55536], [0.98756, 0.3178, 0.05536], [0.51244, 0.1822, 0.94464], [0.66781, 0.96571, 0.38352], [0.83219, 0.53429, 0.61648], [0.28429, 0.08219, 0.11648], [0.21571, 0.41781, 0.88352], [0.54908, 0.49501, 0.79409], [0.95092, 0.00499, 0.20591], [0.75499, 0.20092, 0.70591], [0.74501, 0.29908, 0.29409], [0.4322, 0.26244, 0.44464], [0.0678, 0.23756, 0.55536], [0.48756, 0.8178, 0.05536], [0.01244, 0.6822, 0.94464]]}, "structure_after_relaxing": {"cell_angstrom": [[7.0055, -0.0894, -0.0138], [-1.9129, 6.7442, 0.0153], [-2.562, -3.3135, 8.1376]], "symbols": ["Sn", "Sn", "Sn", "Zn", "Pd", "Pd", "Pd", "Pd", "Pt", "Pt", "Pt", "Pt", "Sn", "Zn", "Sn", "Zn", "Pt", "Pd", "Pd", "Pd", "Pt", "Pd", "Pt", "Pt"], "fractional_positions": [[0.16642, 0.47801, 0.39231], [0.32892, 0.03111, 0.61105], [0.77204, 0.58337, 0.10013], [0.72891, 0.91481, 0.89373], [0.04004, 0.98869, 0.78215], [0.45154, 0.51499, 0.21516], [0.26067, 0.70378, 0.71709], [0.23349, 0.80066, 0.28336], [0.91975, 0.75402, 0.43683], [0.58552, 0.73982, 0.57707], [0.99131, 0.31715, 0.05689], [0.51826, 0.166, 0.93411], [0.66621, 0.97522, 0.39457], [0.8346, 0.52639, 0.61138], [0.26557, 0.07891, 0.09962], [0.23268, 0.41426, 0.89422], [0.54487, 0.49402, 0.78284], [0.94841, 0.01604, 0.2158], [0.76223, 0.20715, 0.71785], [0.73793, 0.29994, 0.28986], [0.43011, 0.26732, 0.43657], [0.07543, 0.25057, 0.57523], [0.48867, 0.82017, 0.05887], [0.01643, 0.65761, 0.92331]]}, "additives_sites": "One ordered arrangement, the lowest that the learned potential PET-MAD found on relaxing candidates. It also gave the starting volume.", "run_times": ["search of arrangements with the learned potential PET-MAD (24 atoms): 123 s on 16 vCPUs (Intel Xeon).", "r²SCAN relaxation of the cell (24 atoms): 1,163 s on 16 vCPUs (Intel Xeon).", "r²SCAN relaxation of the cell (24 atoms): 861 s on 60 vCPUs (Intel Xeon).", "r²SCAN bands in the DFT code (24 atoms): 181 s on 60 vCPUs (Intel Xeon)."]}